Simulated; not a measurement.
{"formula": "BaCu5As3", "space_group": "Cmcm", "property": "electric field gradients and quadrupole couplings", "method": {"name": "r²SCAN", "program": "dft", "known_error": "In our tests on 74 crystals, 83 quadrupole couplings of various elements lay typically 10% from the measured ones, and within 25% four times in five, though small ones can be far off."}, "notes": ["The gradients are for atoms at rest. Vzz is the tensor's principal value of largest size. A coupling is the size of eQVzz/h, for the isotope's tabulated quadrupole moment Q (Stone, IAEA, INDC(NDS)-0833, 2021). A site's number counts its element's sites in the structure's order."], "caution": "Some of these results are doubtful; see the notes after them.", "values": {"sites": {"Ba": {"Vzz_1e21_V_per_m2": 2.24, "asymmetry": 0.71, "isotope": "137Ba", "quadrupole_coupling_size_MHz": 12.8, "highest_NQR_line_MHz": 6.9}, "Cu1": {"Vzz_1e21_V_per_m2": -2.84, "asymmetry": 0.26, "Vzz_axis": "towards a neighbouring Cu", "isotope": "63Cu", "quadrupole_coupling_size_MHz": 15.1, "highest_NQR_line_MHz": 7.63}, "Cu2": {"Vzz_1e21_V_per_m2": -0.48, "asymmetry": 0.94, "Vzz_axis": "towards a neighbouring Cu", "isotope": "63Cu", "quadrupole_coupling_size_MHz": 2.58, "highest_NQR_line_MHz": 1.47}, "Cu3": {"Vzz_1e21_V_per_m2": -0.82, "asymmetry": 0.37, "Vzz_axis": "at 53° to its shortest bond (to As)", "isotope": "63Cu", "quadrupole_coupling_size_MHz": 4.39, "highest_NQR_line_MHz": 2.24}, "As1": {"Vzz_1e21_V_per_m2": -5.25, "asymmetry": 0.07, "isotope": "75As", "quadrupole_coupling_size_MHz": 39.5, "highest_NQR_line_MHz": 19.8}, "As2": {"Vzz_1e21_V_per_m2": -7.33, "asymmetry": 0.13, "isotope": "75As", "quadrupole_coupling_size_MHz": 55.1, "highest_NQR_line_MHz": 27.6}}}, "structure": {"cell": {"a": 4.006, "b": 12.549, "c": 12.32}, "sites": [["Ba", "4c", 0, 0.1686, 0.25], ["Cu", "4a", 0, 0, 0], ["Cu", "8f", 0, 0.1847, 0.5652], ["Cu", "8f", 0, 0.4488, 0.1463], ["As", "4c", 0, 0.8882, 0.25], ["As", "8f", 0, 0.3769, 0.5424]], "relaxed_in": "r²SCAN", "starting_structure": "a calculated one from the Alexandria database"}, "ground_state": {"method": "r²SCAN", "program": "dft", "energy_above_hull_meV_per_atom": 8, "magnetic_order": "none"}, "notes_on_the_results": {"notes": ["At Cu2, a coarser mesh of k-points changes the gradient by 16%.", "By Löwdin's projections, Cu1's d orbitals hold 9.76 electrons, and dxy + dx²−y² − (dxz + dyz)/2 − dz² is −0.01, with z along the axis of Vzz; Cu2's d orbitals hold 9.74 electrons, and dxy + dx²−y² − (dxz + dyz)/2 − dz² is +0.02, with z along the axis of Vzz; Cu3's d orbitals hold 9.75 electrons, and dxy + dx²−y² − (dxz + dyz)/2 − dz² is +0.03, with z along the axis of Vzz. These counts move charge from anions to cations, so they compare only between sites with like neighbours, and to about 0.03 electron. A positive imbalance makes Vzz more positive, but uneven p orbitals, which aren't counted, often outweigh it.", "At Ba, As1 and As2, a coarser mesh of k-points may change the gradient by up to a quarter, or by 0.04 × 10²¹ V/m² where it is small.", "Where the asymmetry is near 1, Vzz's sign and axis say little."]}, "run_times": {"this_property": ["r²SCAN single point with electric field gradients, 2 runs (18 atoms): 16 s (288 k-points) and 78 s (640 k-points) on 16 vCPUs.", "r²SCAN single point (18 atoms, 288 k-points): 42 s on 16 vCPUs (Intel Xeon).", "Together these used 36 vCPU-minutes."]}}